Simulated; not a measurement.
{"series": "Loss of OiPr from Se(OiPr)Z as a radical, in the gas", "what_changes": "the ligand Z, which stays", "about": "These values are gathered from the members' own records, and the series may have further members that aren't given here. A pair of members is compared in the methods that have both. The methods disagree on it if two put it in opposite orders, each by more than any stated margin, and it's otherwise too close to tell if one is within that margin. Signs are counted likewise. A percentage is null where the mean size is within the margin. Agreement between methods doesn't show that they're right.", "quantities": [{"quantity": "the reaction's enthalpy at 298 K, in kJ/mol", "methods_and_checks": ["Single points, in Gaussian bases, on PBE0-D3(BJ) structures, with shared vibrational and spin–orbit terms. CCSD(T) is in a triple-zeta basis, with MP2's correction to quadruple zeta. A member may never have been made. The check that follows covers only the members that are marked as within it. On 36 measured main-group bond enthalpies (nearly all to H, halogens or alkyls, and none of them to Ga or In), ωB97M-V is off by a mean of 10 kJ/mol (3.1%), and passes the marks that were set beforehand."], "members": [{"member": "SeH(OiPr) (Z = H)", "ωB97M-V": 214.0, "PBE0-D3(BJ)": 209.3, "r²SCAN-D4": 203.3, "ωB97M(2)": 226.9, "CCSD(T)": 222.7}, {"member": "SeMe(OiPr) (Z = Me)", "ωB97M-V": 222.6, "PBE0-D3(BJ)": 215.9, "r²SCAN-D4": 210.8, "ωB97M(2)": 236.2, "CCSD(T)": 232.3}, {"member": "SeCl(OiPr) (Z = Cl)", "ωB97M-V": 232.1, "PBE0-D3(BJ)": 226.4, "r²SCAN-D4": 224.0, "ωB97M(2)": 246.2, "CCSD(T)": 241.6}, {"member": "Se(OiPr)2 (Z = OiPr, isopropoxo)", "ωB97M-V": 243.2, "PBE0-D3(BJ)": 234.3, "r²SCAN-D4": 229.8, "ωB97M(2)": 255.1, "CCSD(T)": 252.6}], "agreement": {"margin": 4.0, "all methods": {"on_each_member's_sign": {"agree": 4, "disagree": 0}, "on_each_pair's_order": {"agree": 6, "disagree": 0}}, "PBE0-D3(BJ) against ωB97M-V": {"on_each_member's_sign": {"agree": 4, "disagree": 0}, "on_each_pair's_order": {"agree": 6, "disagree": 0}, "mean_difference": -6.5, "mean_absolute_difference_as_percent_of_the_mean_size": 2.9, "mean_absolute_difference_in_changes_between_members_as_percent_of_their_mean_size": 14.0}, "r²SCAN-D4 against ωB97M-V": {"on_each_member's_sign": {"agree": 4, "disagree": 0}, "on_each_pair's_order": {"agree": 6, "disagree": 0}, "mean_difference": -11.0, "mean_absolute_difference_as_percent_of_the_mean_size": 4.8, "mean_absolute_difference_in_changes_between_members_as_percent_of_their_mean_size": 17.5}, "ωB97M(2) against ωB97M-V": {"on_each_member's_sign": {"agree": 4, "disagree": 0}, "on_each_pair's_order": {"agree": 6, "disagree": 0}, "mean_difference": 13.1, "mean_absolute_difference_as_percent_of_the_mean_size": 5.8, "mean_absolute_difference_in_changes_between_members_as_percent_of_their_mean_size": 7.5}, "CCSD(T) against ωB97M-V": {"on_each_member's_sign": {"agree": 4, "disagree": 0}, "on_each_pair's_order": {"agree": 6, "disagree": 0}, "mean_difference": 9.33, "mean_absolute_difference_as_percent_of_the_mean_size": 4.1, "mean_absolute_difference_in_changes_between_members_as_percent_of_their_mean_size": 3.2}}}, {"quantity": "the length of the bond that breaks, in Å", "methods_and_checks": ["Relaxed in PBE0-D3(BJ), in the DFT code. On 33 measured gas-phase bond lengths, PBE0-D3(BJ) is off by a mean of 0.009 Å (0.5%), and passes the marks that were set beforehand."], "members": [{"member": "SeH(OiPr) (Z = H)", "PBE0-D3(BJ)": 1.79}, {"member": "SeMe(OiPr) (Z = Me)", "PBE0-D3(BJ)": 1.795}, {"member": "SeCl(OiPr) (Z = Cl)", "PBE0-D3(BJ)": 1.76}, {"member": "Se(OiPr)2 (Z = OiPr, isopropoxo)", "PBE0-D3(BJ)": 1.777}]}]}